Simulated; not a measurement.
{"formula": "La4IrNSe2", "space_group": "P2/m", "property": "Mössbauer parameters", "of": {"nucleus": "193Ir"}, "method": {"name": "r²SCAN+rVV10", "program": "dft", "known_error": "These runs use's own PAW data, which differ from the ground state's."}, "notes": ["Spin–orbit coupling is left out, which can move the gradients at and beside Ir. In our tests it moved some heavy elements' by next to nothing, and Bi's in Bi₂Se₃ by over half."], "structure": {"cell": {"a": 6.965, "b": 4.135, "c": 7.394, "beta": 106.73}, "sites": [["La", "2m", 0.26, 0, 0.7873], ["La", "2n", 0.2703, 0.5, 0.2133], ["Ir", "1a", 0, 0, 0], ["N", "1e", 0.5, 0.5, 0], ["Se", "1f", 0, 0.5, 0.5], ["Se", "1g", 0.5, 0, 0.5]], "relaxed_in": "r²SCAN+rVV10", "starting_structure": "a calculated one from the Alexandria database"}, "values": {"sites": {"Ir": {"isomer_shift_mm_per_s": 4.1, "quadrupole_splitting_mm_per_s": 6.25, "Vzz_1e21_V_per_m2": 40.0, "asymmetry": 0.26, "Vzz_axis": "towards a neighbouring La"}}}, "ground_state": {"method": "r²SCAN+rVV10", "program": "dft", "energy_above_hull_meV_per_atom": 72, "magnetic_order": "none"}, "notes_on_the_results": {"notes": ["The parameters are for atoms at rest. Velocities are for the γ ray of 73 keV. The splitting has the sign of eQVzz, for the ground level's tabulated quadrupole moment Q of +751 mb (Stone, IAEA, INDC(NDS)-0833, 2021).", "By Löwdin's projections in the DFT code, Ir's d orbitals hold 8.12 electrons, and dxy + dx²−y² − (dxz + dyz)/2 − dz² is +0.10, with z along the axis of Vzz. These counts move charge from anions to cations, so they compare only between sites with like neighbours, and to about 0.03 electron. A positive imbalance makes Vzz more positive, but uneven p orbitals, which aren't counted, often outweigh it.", "The isomer shift is against Ir metal, from the density at the nucleus by a straight line that is fitted to the measured shifts of 7 sites. So few sites make the known error itself unsure, and five of them are complex ions, which we calculated in salts of our own choice."]}, "run_times": {"this_property": ["r²SCAN+rVV10 single point with electric field gradients (8 atoms, 1,980 k-points): 94 s on 16 vCPUs (Intel Xeon).", "r²SCAN+rVV10 single point with electric field gradients on a coarser k-mesh as a check (8 atoms, 972 k-points): 3.0 min on 4 vCPUs (Intel Xeon).", "r²SCAN+rVV10 single point (8 atoms, 420 k-points): 17 s on 16 vCPUs (AMD EPYC).", "Together these used 42 vCPU-minutes."]}}